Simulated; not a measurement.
{"formula": "SiC", "space_group": "R3m", "property": "Seebeck coefficient against doping and temperature", "of": {"carriers": "holes"}, "method": {"name": "Boltzmann equation at a constant relaxation time, on HSE06's bands with spin–orbit coupling, as our own script fitted them to its levels and r²SCAN's", "program": "The DFT code and BoltzTraP2 26.3.1", "known_error": "In our only tests with gaps over 1 eV in r²SCAN, on three oxides and TiCoSb, whose gaps reach 2.2 eV, it fell short of all 14 measured coefficients, typically by a third. Our checks add no k-points between the lines that a note describes, so a value can occasionally be off by several times what they show, above all where many bands cross near an edge, as in a supercell."}, "notes": ["Each mass is that of one parabolic band with as many holes and the same conductivity or Seebeck coefficient.", "The values without an axis are for grains of all orientations side by side.", "While one sign of carrier conducts, the coefficient depends on how the relaxation time changes with energy, and not on its length. The second set of values has scattering in proportion to the density of states, which in doped crystals missed measurements by more, nearly always falling short, and sometimes had the wrong sign.", "The highest power factor is sought among the dopings of 10¹⁷ to 10²¹ per cm³ that give the coefficient the carriers' own sign, and leave the Fermi level within 0.5 eV of the gap.", "Doping only moves the Fermi level in the static crystal's bands, which is crude at 10²¹ per cm³. Phonon drag and polarons are left out, and whether the crystal can be so doped or so heated isn't calculated.", "The remaining notes are on the crystal's structure and ground state.", "The gap in r²SCAN is typically 20 to 30% too narrow, by our tests."], "values": {"net_doping_per_cm3": [1e+18, 1e+19, 1e+20, 1e+21], "seebeck_coefficient_microvolt_per_K": {"300 K": [613, 416, 224, 70], "600 K": [700, 501, 305, 123], "900 K": [747, 549, 351, 163]}, "seebeck_coefficient_with_scattering_by_density_of_states_microvolt_per_K": {"300 K": [562, 365, null, 51], "600 K": [654, 456, 262, 92], "900 K": [703, 505, 308, 125]}, "seebeck_coefficient_by_axis_microvolt_per_K": {"a": {"300 K": [612, 415, 224, 72], "600 K": [702, 504, 308, 125], "900 K": [751, 552, 355, 166]}, "c": {"300 K": [null, null, null, null], "600 K": [null, null, null, null], "900 K": [null, null, null, null]}}, "conductivity_over_relaxation_time_1e18_per_ohm_m_s": {"300 K": [null, null, null, null], "600 K": [null, null, null, null], "900 K": [null, null, null, null]}, "conductivity_over_relaxation_time_by_axis_1e18_per_ohm_m_s": {"a": {"300 K": [0.017, 0.17, 1.8, 21], "600 K": [0.019, 0.19, 1.9, 21], "900 K": [0.02, 0.2, 2.0, 21]}, "c": {"300 K": [null, null, null, null], "600 K": [null, null, null, null], "900 K": [null, null, null, null]}}, "fermi_level_below_the_valence_band_top_eV": {"300 K": [-0.11, -0.05, 0.02, 0.16], "600 K": [-0.28, -0.16, -0.04, 0.15], "900 K": [-0.47, -0.29, -0.11, 0.12]}, "conductivity_mass_in_electron_masses": {"300 K": [null, null, null, null], "600 K": [null, null, null, null], "900 K": [null, null, null, null]}, "seebeck_mass_in_electron_masses": {"300 K": [null, null, 2.5, 2.4], "600 K": [2.5, 2.5, 2.5, 2.3], "900 K": [2.4, 2.4, 2.4, 2.3]}, "highest_power_factor_over_relaxation_time_1e10_W_per_m_K2_s": {"300 K": null, "600 K": null, "900 K": null}, "doping_at_that_power_factor_per_cm3": {"300 K": null, "600 K": null, "900 K": null}, "seebeck_coefficient_at_that_power_factor_microvolt_per_K": {"300 K": null, "600 K": null, "900 K": null}, "gap_of_these_bands_eV": 2.73}, "structure": {"cell": {"a": 3.079, "c": 143.503}, "sites": [["Si", "3a", 0, 0, 0], ["Si", "3a", 0, 0, 0.0351], ["Si", "3a", 0, 0, 0.0877], ["Si", "3a", 0, 0, 0.1404], ["Si", "3a", 0, 0, 0.193], ["Si", "3a", 0, 0, 0.2456], ["Si", "3a", 0, 0, 0.2983], ["Si", "3a", 0, 0, 0.3509], ["Si", "3a", 0, 0, 0.4035], ["Si", "3a", 0, 0, 0.4386], ["Si", "3a", 0, 0, 0.5088], ["Si", "3a", 0, 0, 0.5439], ["Si", "3a", 0, 0, 0.614], ["Si", "3a", 0, 0, 0.6491], ["Si", "3a", 0, 0, 0.7193], ["Si", "3a", 0, 0, 0.7895], ["Si", "3a", 0, 0, 0.8246], ["Si", "3a", 0, 0, 0.8947], ["Si", "3a", 0, 0, 0.9298], ["C", "3a", 0, 0, 0.0132], ["C", "3a", 0, 0, 0.0483], ["C", "3a", 0, 0, 0.1009], ["C", "3a", 0, 0, 0.1535], ["C", "3a", 0, 0, 0.2062], ["C", "3a", 0, 0, 0.2588], ["C", "3a", 0, 0, 0.3115], ["C", "3a", 0, 0, 0.3641], ["C", "3a", 0, 0, 0.4167], ["C", "3a", 0, 0, 0.4518], ["C", "3a", 0, 0, 0.5219], ["C", "3a", 0, 0, 0.557], ["C", "3a", 0, 0, 0.6272], ["C", "3a", 0, 0, 0.6623], ["C", "3a", 0, 0, 0.7325], ["C", "3a", 0, 0, 0.8026], ["C", "3a", 0, 0, 0.8377], ["C", "3a", 0, 0, 0.9079], ["C", "3a", 0, 0, 0.943]], "relaxed_in": "r²SCAN", "starting_structure": "a calculated one from the Materials Project"}, "ground_state": {"method": "r²SCAN", "program": "dft", "energy_above_hull_meV_per_atom": 0, "magnetic_order": "none"}, "notes_on_the_results": {"notes": ["The bands are r²SCAN's, corrected by a fit to HSE06's own levels at 38 k-points. Near the edges the fit misses a point that is left out of it by about 1 meV, on average.", "The bands have a gap of 2.73 eV, against a gap of 2.21 eV in r²SCAN with spin–orbit coupling.", "The sums count the calculated bands' states within 1.2 eV of the band edges, with BoltzTraP2's limit on the Fermi function's argument (fd._FD_XMAX) set to 60. For the second set, our script finds the mean squared velocity at each energy in bins of 0.005 meV, on up to eight randomly shifted k-meshes.", "BoltzTraP2 interpolated the bands from 326 k-points that symmetry leaves distinct, and misses further points near the edges by about 8 meV. The crystal's lattice planes lie up to 47.8 Å apart, so each k-point near a band edge was put on a line of 16 across the zone, at right angles to those planes. As a check, the sums were repeated with lines of half as many, and with a Fourier series that is smoother from one line to the next, each time with other random shifts. That changes the given tables of Seebeck coefficients and conductivities by 5% or less, with a coefficient's size taken as at least 86 μV/K and at most 500. Any that it changes by over 5%, or doesn't give, is null, as is an axis's coefficient wherever its conductivity is. So is any mass or power factor that rests on one, or itself changes by over 10%, or whose best doping isn't settled."]}, "run_times": {"this_property": ["r²SCAN+SOC single point with band energies, 4 runs (38 atoms, 64 k-points): from 21 s (bands at 8 k-points) to 76 s (bands at 52 k-points) on 16 vCPUs (AMD EPYC), summing to 2.8 min.", "Gaussian-process model of a hybrid's correction to the bands, 3 runs: 1 s each on 4 vCPUs (AMD EPYC), summing to 3 s.", "HSE06+SOC single point with band energies, 5 runs (38 atoms, 49 k-points, bands at 6 k-points, light settings): 6.6 to 8.4 min each on 32 vCPUs (AMD EPYC), summing to 35 min.", "r²SCAN+SOC single point with band energies, 3 runs (38 atoms, 64 k-points, bands at 92 k-points): 2.6 to 4.2 min each on 16 vCPUs (Intel Xeon), summing to 11 min.", "BoltzTraP2, band interpolation and Boltzmann transport (38 atoms, 94 bands, 326 irreducible k-points): 22 min on 16 vCPUs (AMD EPYC).", "BoltzTraP2, band interpolation and Boltzmann transport, 2 runs (38 atoms, 94 bands): 5.2 min (170 irreducible k-points) and 14 min (326 irreducible k-points) on 4 vCPUs (Intel Xeon).", "Together these used 30 vCPU-hours."]}}